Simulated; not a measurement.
{"material": "amorphous SiO₂/largely crystalline HfO₂ with an oxide layer of 50% Ca and 50% Mg, at 10.9×10¹⁴ cations/cm²", "family": "thinner and thicker dipole layers between amorphous silica and largely crystalline hafnia", "design": {"dopant": "Ca", "codopant": "Mg", "share": 50, "cations": 12}, "added_cations_1e14_per_cm2": {"Ca": 5.44, "Mg": 5.44}, "method": "Learned potentials made this structure. NEP89 quenched the two films, and PET-MAD relaxed them, and then, with every mass set to 25 u, melted the middle of the stack at 5000 K, held it at 3200 K for 4.5 ps, cooled it to 1400 K in 9 ps and then to 100 K, and relaxed it. r²SCAN at 500 eV (PAW, Γ point, dipole correction) then relaxed it for up to 12 steps, towards 0.12 eV/Å. Atoms tagged 0 stayed where the potentials put them, and those tagged 2 moved as one body. The undoped stacks' and crystalline oxides' values were calculated beforehand in the DFT code, with the same PAW files. A threshold shift is the vacuum step of a blank, which is the same stack with a layer of HfO₂, less this stack's. The blank's layer has as many cations as this one. What HSE06 adds to the blank is taken from a blank with eight. No cell was tested for whether bonds still join the silica to the hafnia.", "check_against_measurements": "At this dose the method failed its check. With La, Al and Y, mean shifts from the blank were 0.37 V off, where predicting no shift gives 0.29, though the three came out in the measured order. From the stack with no layer, which wasn't the check's zero, they were 0.20 V off. The measured values were interpolated or scaled from other doses, and the other elements and quantities are unchecked at this one. No measured shift was compared for Ca. Measured with Mg alone, in other stacks: −0.2 V (Ritzenthaler et al., ICICDT 2015) and −0.5 V (Sato et al., VLSI Symposium 2008), both at unknown doses.", "limits": "There is no silicon channel, gate metal or fixed charge, and the layer was put at the interface by hand. The potentials have no explicit long-range electrostatics. PET-MAD's energies favour large dipoles more than r²SCAN's do, so it probably exaggerates differences between layers. The slab's free faces can set its gap. The melt's height is fixed by an assumed volume for each oxide, which the added thickness mostly repeats.", "note": "This is one small glass. Its step scatters from glass to glass by 0.6 to 1.2 V, depending on the layer, so only the mean of many is a prediction. A state's shares are as the DFT code divides it among the atoms, and another division would give other shares.", "zero_of_the_shifts": "The blank only adds HfO₂ to HfO₂, which should shift nothing, yet its vacuum step lies 0.41 ± 0.05 V from that of the stack with no layer, for an unknown cause. So the zero of these shifts is unsure by about that much, and those from the blank were mostly more negative than the measured ones.", "threshold_shift_of_all_cells_V": {"mean": -1.0, "standard_error": 0.08, "cells": 127, "mean_from_the_stack_with_no_layer": -0.579}, "r2SCAN": {"vacuum_step_hafnia_less_silica_eV": -0.175, "slab_gap_eV": 4.017, "highest_filled_state_shares": {"Si": 0.01, "O": 0.91, "Hf": 0.0, "Ca": 0.07, "Mg": 0.01}, "lowest_empty_state_shares": {"Si": 0.2, "O": 0.67, "Hf": 0.0, "Ca": 0.04, "Mg": 0.09}, "threshold_shift_V": -1.278, "largest_force_left_eV_per_angstrom": 0.087, "dopants": {"Ca": {"effective_coordination_number": 4.8, "oxygen_bond_angstrom": 2.334, "share_of_its_oxygens_on_Si": 0.69, "share_of_its_oxygens_on_Hf": 0.38}, "Mg": {"effective_coordination_number": 4.46, "oxygen_bond_angstrom": 2.029, "share_of_its_oxygens_on_Si": 0.74, "share_of_its_oxygens_on_Hf": 0.26}}, "Si_O_Si_bridges": 38, "oxygens_on_one_Si": 20, "O_O_bonds": 0}, "structure_from_the_learned_potentials": {"cell_angstrom": [10.5, 10.5, 29.0], "elements": "Si O O O O Si O Si O O O O O O O O Si O O O O Si Si O Si Si Si Si O O O O O O O O O Si O O O Si Si O O O Si O Si Si Si Si O O Si O O O O O O O Si Si O O Si Si O Si O O O O O O O Hf O O O O O O Hf Hf Hf Hf Hf Hf Hf O O Hf Hf Hf Hf Hf Hf Hf Hf Hf Hf O O O O O Hf O O O Hf O O Hf O O O O O O O O O O O O O Hf O O Hf O O O O O Hf O O O O O Ca O Mg Ca Mg Mg Ca O O Mg O Ca O O O Mg O Ca Ca Mg O O O O", "tags": "000001100110010111111111100010001000000110111110011101001001010011111110221112121112121112222121111112212212211121221112221222122211222211122112111111111111111111111111", "positions_angstrom": [[9.438, 1.567, 7.176], [3.667, 6.087, 7.335], [10.252, 8.343, 5.555], [7.912, 2.169, 7.329], [0.241, 3.894, 8.457], [0.005, 9.26, 11.678], [7.583, 9.325, 14.76], [0.986, 3.529, 7.083], [6.335, 0.138, 7.09], [5.486, 6.551, 9.242], [2.532, 1.403, 12.792], [3.45, 8.221, 8.858], [4.907, 9.695, 5.198], [4.195, 2.208, 10.905], [9.073, 8.654, 8.055], [2.49, 3.934, 11.886], [1.087, 4.715, 12.22], [2.048, 7.868, 16.594], [0.302, 4.986, 10.797], [4.044, 9.293, 12.066], [1.338, 6.203, 12.769], [5.457, 6.538, 10.908], [6.421, 10.365, 14.294], [2.606, 5.652, 15.347], [9.872, 4.821, 9.498], [6.342, 1.71, 7.445], [2.511, 9.424, 8.268], [1.383, 8.343, 5.759], [10.276, 0.34, 11.058], [2.467, 2.821, 7.206], [5.47, 8.047, 7.139], [5.261, 2.635, 6.629], [4.94, 10.181, 14.735], [9.355, 0.16, 6.395], [1.267, 4.969, 6.409], [10.402, 2.577, 6.32], [9.43, 6.233, 8.795], [3.481, 10.419, 5.61], [10.253, 1.352, 8.57], [1.654, 10.17, 9.36], [4.063, 6.408, 11.544], [2.72, 5.62, 6.089], [7.255, 2.205, 16.031], [8.521, 4.057, 10.067], [5.879, 2.115, 8.904], [0.284, 3.702, 13.23], [2.713, 2.373, 11.548], [7.583, 8.795, 5.81], [6.082, 9.27, 6.275], [5.527, 9.516, 11.615], [3.22, 7.151, 15.637], [7.502, 4.046, 11.352], [2.229, 6.995, 5.325], [1.635, 2.074, 10.326], [9.071, 9.065, 6.466], [2.196, 9.582, 5.04], [3.782, 8.61, 18.452], [1.453, 8.596, 7.365], [3.56, 4.339, 5.422], [6.601, 5.408, 11.226], [3.37, 10.364, 7.25], [10.273, 8.233, 10.48], [4.518, 7.212, 8.147], [3.714, 2.834, 6.109], [6.535, 10.313, 12.653], [8.142, 3.901, 12.803], [9.131, 9.408, 14.208], [5.616, 1.71, 10.414], [8.567, 3.119, 15.848], [0.676, 0.916, 9.823], [6.768, 2.534, 11.253], [3.457, 1.497, 5.179], [0.267, 9.849, 21.934], [3.771, 2.075, 22.142], [3.795, 0.963, 18.13], [10.01, 8.339, 14.992], [2.149, 0.182, 15.351], [7.27, 0.603, 23.522], [5.476, 3.508, 20.306], [7.265, 9.848, 21.935], [3.914, 3.462, 18.35], [5.264, 6.002, 19.555], [8.913, 0.731, 19.749], [5.517, 7.009, 23.953], [7.07, 5.028, 19.809], [3.769, 0.601, 23.521], [9.079, 2.347, 18.497], [7.248, 9.917, 19.831], [1.958, 7.504, 18.67], [2.018, 8.44, 22.418], [9.018, 3.193, 22.438], [9.016, 4.567, 23.907], [2.019, 1.753, 23.958], [1.137, 4.984, 16.733], [5.518, 8.439, 22.418], [0.281, 10.218, 19.818], [2.103, 2.229, 18.413], [5.586, 2.33, 18.515], [8.932, 7.422, 18.666], [3.622, 4.885, 19.826], [3.847, 10.06, 19.822], [7.267, 5.859, 23.532], [3.767, 5.86, 23.532], [5.557, 8.778, 20.336], [9.017, 7.008, 23.953], [5.516, 9.814, 23.885], [5.796, 2.855, 16.419], [2.016, 4.567, 23.907], [5.519, 3.191, 22.439], [7.378, 8.779, 18.227], [8.958, 5.988, 20.135], [1.992, 8.787, 20.301], [0.267, 5.859, 23.531], [4.67, 7.017, 16.345], [3.766, 4.599, 21.953], [0.269, 0.603, 23.521], [7.513, 1.29, 17.401], [0.184, 3.712, 18.201], [0.219, 8.806, 18.376], [0.267, 4.601, 21.951], [5.518, 4.568, 23.906], [7.268, 4.601, 21.952], [1.937, 6.082, 20.251], [0.268, 2.078, 22.142], [9.021, 9.812, 23.886], [2.017, 7.009, 23.951], [5.708, 0.744, 19.744], [3.768, 7.323, 22.136], [0.267, 7.322, 22.134], [9.018, 8.438, 22.418], [9.236, 3.365, 20.287], [7.317, 3.491, 18.571], [2.02, 3.192, 22.438], [9.019, 1.751, 23.96], [7.268, 7.322, 22.135], [7.27, 2.077, 22.143], [7.385, 6.248, 18.18], [0.315, 1.11, 18.074], [0.21, 4.899, 19.906], [5.521, 1.752, 23.96], [2.019, 9.814, 23.886], [1.964, 3.442, 20.148], [8.997, 8.685, 20.306], [3.763, 9.848, 21.933], [0.448, 9.867, 16.342], [1.994, 3.156, 16.485], [0.793, 7.001, 14.43], [8.111, 7.73, 9.853], [0.122, 7.723, 8.702], [5.654, 7.453, 18.165], [3.779, 9.886, 16.493], [2.783, 5.664, 17.996], [10.349, 5.512, 15.395], [2.785, 7.587, 12.351], [9.122, 9.14, 12.58], [1.266, 2.004, 14.539], [7.032, 1.37, 14.617], [9.737, 0.416, 14.396], [1.356, 9.086, 12.483], [2.942, 10.067, 13.584], [5.737, 0.078, 10.372], [8.564, 1.54, 12.717], [4.316, 4.576, 16.385], [9.254, 4.29, 14.377], [3.026, 7.996, 14.289], [2.045, 0.742, 19.919], [6.213, 8.045, 11.184], [0.192, 6.281, 18.224]]}, "structure_after_r2SCAN": {"cell_angstrom": [10.5, 10.5, 29.0], "elements": "Si O O O O Si O Si O O O O O O O O Si O O O O Si Si O Si Si Si Si O O O O O O O O O Si O O O Si Si O O O Si O Si Si Si Si O O Si O O O O O O O Si Si O O Si Si O Si O O O O O O O Hf O O O O O O Hf Hf Hf Hf Hf Hf Hf O O Hf Hf Hf Hf Hf Hf Hf Hf Hf Hf O O O O O Hf O O O Hf O O Hf O O O O O O O O O O O O O Hf O O Hf O O O O O Hf O O O O O Ca O Mg Ca Mg Mg Ca O O Mg O Ca O O O Mg O Ca Ca Mg O O O O", "tags": "000001100110010111111111100010001000000110111110011101001001010011111110221112121112121112222121111112212212211121221112221222122211222211122112111111111111111111111111", "positions_angstrom": [[9.438, 1.567, 7.176], [3.667, 6.087, 7.335], [10.252, 8.343, 5.555], [7.912, 2.169, 7.329], [0.241, 3.894, 8.457], [-0.023, 9.267, 11.716], [7.69, 9.338, 14.917], [0.986, 3.529, 7.083], [6.335, 0.138, 7.09], [5.491, 6.605, 9.269], [2.527, 1.426, 12.856], [3.45, 8.221, 8.858], [4.907, 9.695, 5.198], [4.171, 2.205, 10.918], [9.073, 8.654, 8.055], [2.465, 3.923, 11.926], [1.066, 4.722, 12.247], [2.134, 8.141, 16.792], [0.316, 4.995, 10.803], [4.08, 9.3, 12.208], [1.341, 6.195, 12.821], [5.457, 6.585, 10.944], [6.462, 10.316, 14.484], [2.481, 5.854, 15.554], [9.877, 4.825, 9.507], [6.342, 1.71, 7.445], [2.511, 9.424, 8.268], [1.383, 8.343, 5.759], [10.246, 0.323, 11.058], [2.467, 2.821, 7.206], [5.47, 8.047, 7.139], [5.261, 2.635, 6.629], [5.002, 10.027, 14.943], [9.355, 0.16, 6.395], [1.267, 4.969, 6.409], [10.402, 2.577, 6.32], [9.43, 6.233, 8.795], [3.481, 10.419, 5.61], [10.253, 1.352, 8.57], [1.637, 10.155, 9.358], [4.059, 6.435, 11.573], [2.72, 5.62, 6.089], [7.224, 2.306, 16.168], [8.529, 4.067, 10.084], [5.865, 2.042, 8.922], [0.243, 3.736, 13.266], [2.694, 2.359, 11.582], [7.583, 8.795, 5.81], [6.082, 9.27, 6.275], [5.564, 9.537, 11.761], [3.191, 7.325, 15.8], [7.498, 4.082, 11.36], [2.229, 6.995, 5.325], [1.617, 2.051, 10.363], [9.071, 9.065, 6.466], [2.196, 9.582, 5.04], [3.804, 8.79, 18.66], [1.453, 8.596, 7.365], [3.56, 4.339, 5.422], [6.615, 5.456, 11.208], [3.37, 10.364, 7.25], [10.166, 8.231, 10.535], [4.518, 7.212, 8.147], [3.714, 2.834, 6.109], [6.553, 10.301, 12.833], [8.12, 3.987, 12.819], [9.222, 9.464, 14.327], [5.611, 1.718, 10.458], [8.466, 3.237, 15.777], [0.653, 0.9, 9.84], [6.74, 2.589, 11.277], [3.457, 1.497, 5.179], [0.253, 10.098, 22.145], [3.757, 2.324, 22.353], [3.754, 1.148, 18.341], [10.155, 8.426, 15.093], [2.186, 0.312, 15.438], [7.256, 0.852, 23.734], [5.474, 3.716, 20.501], [7.252, 10.098, 22.147], [3.892, 3.649, 18.551], [5.268, 6.186, 19.728], [8.901, 0.927, 19.986], [5.504, 7.259, 24.165], [7.094, 5.202, 19.999], [3.755, 0.85, 23.733], [9.066, 2.5, 18.746], [7.231, 10.098, 20.046], [1.964, 7.705, 18.848], [2.004, 8.689, 22.63], [9.005, 3.442, 22.649], [9.003, 4.816, 24.119], [2.006, 2.002, 24.169], [1.05, 5.111, 16.928], [5.504, 8.689, 22.629], [0.279, 10.4, 20.016], [2.084, 2.416, 18.655], [5.568, 2.536, 18.715], [8.932, 7.614, 18.875], [3.618, 5.094, 20.019], [3.844, 10.25, 20.023], [7.254, 6.108, 23.744], [3.754, 6.109, 23.744], [5.539, 9.01, 20.567], [9.004, 7.258, 24.165], [5.503, 10.063, 24.096], [5.767, 2.958, 16.597], [2.002, 4.816, 24.118], [5.505, 3.44, 22.65], [7.354, 8.947, 18.445], [8.967, 6.216, 20.349], [1.983, 8.998, 20.485], [0.254, 6.108, 23.743], [4.641, 7.107, 16.478], [3.752, 4.848, 22.164], [0.255, 0.852, 23.733], [7.587, 1.473, 17.558], [0.162, 3.865, 18.422], [0.221, 8.981, 18.562], [0.253, 4.85, 22.163], [5.504, 4.817, 24.118], [7.255, 4.85, 22.163], [1.935, 6.307, 20.438], [0.254, 2.327, 22.354], [9.007, 10.061, 24.098], [2.003, 7.258, 24.163], [5.716, 0.94, 19.893], [3.754, 7.572, 22.348], [0.253, 7.572, 22.346], [9.004, 8.687, 22.63], [9.181, 3.612, 20.497], [7.315, 3.664, 18.744], [2.006, 3.441, 22.65], [9.005, 2.001, 24.171], [7.254, 7.571, 22.347], [7.256, 2.326, 22.355], [7.414, 6.406, 18.371], [0.317, 1.269, 18.291], [0.209, 5.108, 20.115], [5.507, 2.001, 24.172], [2.005, 10.063, 24.098], [1.949, 3.665, 20.365], [8.997, 8.901, 20.506], [3.75, 10.097, 22.145], [0.5, 9.985, 16.487], [1.976, 3.313, 16.666], [0.841, 6.988, 14.505], [8.05, 7.703, 9.816], [0.109, 7.745, 8.761], [5.669, 7.588, 18.286], [3.785, 10.099, 16.688], [2.723, 5.816, 18.175], [10.318, 5.565, 15.506], [2.797, 7.609, 12.432], [9.169, 9.181, 12.71], [1.324, 2.137, 14.649], [6.967, 1.355, 14.826], [9.769, 0.497, 14.516], [1.374, 9.098, 12.44], [2.902, 10.083, 13.681], [5.779, 0.098, 10.521], [8.519, 1.662, 12.96], [4.191, 4.672, 16.529], [9.218, 4.415, 14.414], [2.932, 8.052, 14.386], [2.03, 0.959, 20.153], [6.224, 8.072, 11.253], [0.174, 6.455, 18.387]]}, "run_times": ["melt and quench of 2 cells with the learned potential PET-MAD, 64 runs (168 atoms): 3,122 to 6,261 s each on 4 vCPUs (AMD EPYC, Intel Xeon).", "r²SCAN relaxation, 127 runs (168 atoms): 114 to 1,164 s each on 16 vCPUs (AMD EPYC, Intel Xeon).", "HSE06 single point, 4 runs (168 atoms): 612 to 856 s each on 16 vCPUs (AMD EPYC, Intel Xeon)."]}